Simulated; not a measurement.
{"material": "amorphous SiO₂/largely crystalline HfO₂ with an oxide layer of 50% Ba and 50% V", "family": "dipole layers between amorphous silica and largely crystalline hafnia", "design": {"dopant": "Ba", "codopant": "V", "share": 50}, "added_cations_1e14_per_cm2": {"Ba": 3.63, "V": 3.63}, "method": "Learned potentials made this structure. NEP89 quenched the two films, and PET-MAD relaxed them, and then, with every mass set to 25 u, melted the middle of the stack at 5000 K, held it at 3200 K for 4.5 ps, cooled it to 1400 K in 9 ps and then to 100 K, and relaxed it. r²SCAN at 500 eV (PAW, Γ point, dipole correction) then relaxed it for up to 12 steps, towards 0.12 eV/Å. Atoms tagged 0 stayed where the potentials put them, and those tagged 2 moved as one body. The undoped stacks' and crystalline oxides' values were calculated beforehand in the DFT code, with the same PAW files. A threshold shift is the vacuum step of a blank, which is the same stack with a layer of HfO₂, less this stack's.", "check_against_measurements": "This method missed its check: for six elements, differences between mean shifts were 0.32 V off, where 0.25 was allowed and predicting no change gives 0.44. That supports a large change's direction, and not its size. The other quantities are unchecked. No measured shift was compared for Ba. No measured shift was compared for V.", "limits": "There is no silicon channel, gate metal or fixed charge, and the layer was put at the interface by hand. The potentials have no explicit long-range electrostatics. PET-MAD's energies favour large dipoles more than r²SCAN's do, so it probably exaggerates differences between layers. The slab's free faces can set its gap. The melt's height is fixed by an assumed volume for each oxide, which the added thickness mostly repeats.", "note": "This is one small glass. Its step scatters from glass to glass by 0.6 to 1.2 V, depending on the layer, so only the mean of many is a prediction. A state's shares are as the DFT code divides it among the atoms, and another division would give other shares.", "zero_of_the_shifts": "The blank only adds HfO₂ to HfO₂, which should shift nothing, yet its vacuum step lies 0.26 ± 0.05 V from that of the stack with no layer, for an unknown cause. So the zero of these shifts is unsure by about that much, and those from the blank were mostly more negative than the measured ones.", "threshold_shift_of_all_cells_V": {"mean": -0.621, "standard_error": 0.083, "cells": 127, "mean_from_the_stack_with_no_layer": -0.362}, "r2SCAN": {"vacuum_step_hafnia_less_silica_eV": 0.301, "slab_gap_eV": 3.157, "highest_filled_state_shares": {"O": 0.95, "Si": 0.0, "Hf": 0.05, "V": 0.0, "Ba": 0.0}, "lowest_empty_state_shares": {"O": 0.28, "Si": 0.0, "Hf": 0.05, "V": 0.66, "Ba": 0.01}, "threshold_shift_V": -1.794, "largest_force_left_eV_per_angstrom": 0.099, "dopants": {"Ba": {"effective_coordination_number": 6.43, "oxygen_bond_angstrom": 2.727, "share_of_its_oxygens_on_Si": 0.0, "share_of_its_oxygens_on_Hf": 0.89}, "V": {"effective_coordination_number": 3.83, "oxygen_bond_angstrom": 1.708, "share_of_its_oxygens_on_Si": 0.0, "share_of_its_oxygens_on_Hf": 0.81}}, "Si_O_Si_bridges": 48, "oxygens_on_one_Si": 0, "O_O_bonds": 0}, "HSE06_on_that_structure": {"vacuum_step_hafnia_less_silica_eV": 0.277, "slab_gap_eV": 4.36}, "structure_from_the_learned_potentials": {"cell_angstrom": [10.5, 10.5, 30.0], "elements": "O Si Si O O Si Si O O Si O O Si O O O O O Si O O O O O O O O O Si O O Si O O O Si Si O O O Si O O O Si O O Si O O Si Si Si O Si O O O O Si O O Si Si Si O Si Si O O O O Hf Hf O Hf Hf O O O Hf Hf O O O O O O O O O O Hf O O O Hf Hf Hf O O O O O O Hf O Hf O O O O O O O O O Hf Hf Hf O O O Hf O O O Hf O O Hf Hf Hf O O Hf O O Hf O O Hf O Hf O O O O O O O V V O O O Ba V Ba O O O Ba Ba V O", "tags": "1000101111101001001100001010101011101111000010000101110001101010001001101211121122121222121222211212211122211212112222212111111212112122221111221111111111111111111111", "positions_angstrom": [[10.317, 0.086, 10.03], [2.773, 7.508, 6.145], [5.548, 6.995, 6.949], [3.584, 1.217, 7.89], [2.6, 1.476, 10.278], [3.217, 6.475, 8.655], [10.353, 5.0, 10.657], [2.809, 2.876, 12.461], [4.378, 10.088, 10.004], [4.589, 9.78, 11.6], [8.233, 2.531, 9.279], [2.497, 7.604, 7.744], [2.431, 1.346, 11.887], [8.548, 8.969, 5.987], [0.393, 4.509, 6.723], [10.274, 8.973, 12.185], [6.854, 7.806, 7.461], [10.115, 5.268, 9.086], [3.938, 1.063, 9.431], [4.471, 8.18, 11.991], [9.142, 8.653, 8.557], [6.147, 5.694, 6.187], [2.276, 0.732, 5.757], [8.913, 0.657, 7.524], [1.336, 4.386, 10.945], [10.33, 0.14, 5.379], [0.901, 0.942, 12.286], [8.212, 4.478, 7.431], [10.214, 0.003, 11.653], [4.796, 1.503, 5.607], [9.171, 4.032, 11.208], [2.027, 4.667, 6.677], [3.079, 6.809, 10.196], [8.747, 0.391, 12.139], [5.151, 2.068, 9.827], [0.05, 9.358, 8.977], [5.304, 3.677, 9.604], [3.444, 0.161, 12.361], [6.104, 10.213, 12.06], [1.935, 7.707, 12.3], [6.69, 4.342, 6.888], [7.545, 0.778, 5.263], [4.416, 7.71, 5.992], [2.776, 3.269, 6.267], [7.317, 0.623, 11.437], [5.593, 3.934, 8.03], [2.401, 5.958, 5.709], [9.656, 5.201, 7.539], [9.346, 6.672, 6.928], [7.171, 2.216, 11.662], [8.824, 0.057, 5.992], [2.855, 4.246, 11.498], [0.572, 7.795, 11.437], [0.832, 8.263, 9.9], [1.202, 10.078, 6.085], [2.55, 5.073, 8.165], [4.798, 6.534, 8.309], [10.267, 6.403, 11.458], [3.925, 4.197, 10.277], [6.364, 1.635, 6.02], [6.592, 4.31, 10.37], [6.475, 1.238, 7.603], [7.837, 3.305, 10.665], [3.366, 1.736, 6.374], [7.773, 1.135, 8.586], [0.888, 9.844, 7.675], [3.297, 7.052, 11.766], [8.456, 7.984, 7.253], [6.737, 3.186, 5.775], [3.365, 5.535, 12.378], [7.406, 0.191, 9.858], [1.851, 8.677, 5.491], [4.595, 3.719, 20.519], [4.615, 2.213, 24.311], [8.948, 7.319, 19.308], [8.068, 5.609, 20.353], [3.711, 2.974, 15.093], [2.864, 1.065, 24.735], [1.011, 0.589, 18.269], [7.238, 5.9, 13.966], [2.862, 10.131, 23.208], [6.367, 10.129, 23.206], [0.408, 1.93, 20.388], [4.614, 3.466, 22.729], [4.927, 7.402, 16.067], [6.367, 8.756, 24.676], [9.865, 8.755, 24.687], [8.126, 8.718, 22.724], [2.135, 2.991, 18.492], [2.862, 6.317, 24.736], [8.003, 9.704, 18.718], [4.615, 0.742, 22.92], [9.862, 4.876, 23.212], [8.114, 5.994, 22.916], [6.366, 1.064, 24.734], [2.906, 10.119, 21.034], [7.839, 8.879, 20.597], [4.614, 7.464, 24.308], [4.346, 9.014, 17.132], [1.106, 8.718, 22.724], [8.117, 3.468, 22.727], [9.69, 9.979, 21.043], [7.478, 1.94, 17.112], [5.815, 2.243, 19.578], [1.114, 0.745, 22.919], [2.861, 4.877, 23.214], [4.613, 5.991, 22.921], [1.147, 3.747, 20.428], [6.376, 4.649, 21.131], [6.366, 3.506, 24.682], [3.464, 2.113, 20.613], [8.116, 0.745, 22.916], [3.748, 0.735, 18.196], [2.467, 9.27, 16.564], [1.113, 3.467, 22.732], [2.86, 8.757, 24.676], [6.364, 6.316, 24.734], [8.116, 2.212, 24.309], [6.364, 4.878, 23.211], [1.365, 8.01, 17.534], [4.615, 8.716, 22.724], [6.459, 5.088, 16.646], [5.458, 10.148, 16.013], [6.434, 3.399, 17.918], [7.576, 7.732, 16.849], [2.68, 4.616, 16.321], [9.836, 4.739, 21.067], [8.116, 7.464, 24.307], [4.833, 9.193, 19.076], [9.86, 3.504, 24.685], [6.384, 1.327, 15.444], [4.349, 5.68, 16.881], [1.111, 7.465, 24.308], [2.869, 4.772, 21.047], [9.861, 6.312, 24.736], [9.865, 10.126, 23.209], [9.864, 1.061, 24.737], [1.112, 5.992, 22.92], [4.613, 0.492, 20.092], [7.911, 4.288, 18.952], [6.429, 10.283, 21.056], [1.026, 10.424, 20.277], [2.864, 3.506, 24.687], [1.113, 2.211, 24.314], [4.856, 1.788, 14.146], [4.921, 2.76, 16.604], [1.267, 8.629, 19.397], [6.836, 7.228, 20.671], [4.712, 4.784, 14.76], [7.163, 3.25, 14.653], [0.858, 5.058, 18.888], [2.325, 1.533, 17.681], [6.506, 4.762, 14.883], [0.014, 3.681, 16.584], [7.852, 0.287, 14.759], [3.172, 7.019, 17.907], [3.607, 7.427, 20.515], [1.052, 4.786, 17.173], [8.326, 1.957, 20.473], [2.221, 1.797, 15.958], [0.618, 6.341, 16.594], [10.041, 8.895, 16.975], [6.841, 8.442, 14.448], [9.817, 1.105, 16.047], [8.666, 8.346, 17.868], [4.802, 4.708, 18.701]]}, "structure_after_r2SCAN": {"cell_angstrom": [10.5, 10.5, 30.0], "elements": "O Si Si O O Si Si O O Si O O Si O O O O O Si O O O O O O O O O Si O O Si O O O Si Si O O O Si O O O Si O O Si O O Si Si Si O Si O O O O Si O O Si Si Si O Si Si O O O O Hf Hf O Hf Hf O O O Hf Hf O O O O O O O O O O Hf O O O Hf Hf Hf O O O O O O Hf O Hf O O O O O O O O O Hf Hf Hf O O O Hf O O O Hf O O Hf Hf Hf O O Hf O O Hf O O Hf O Hf O O O O O O O V V O O O Ba V Ba O O O Ba Ba V O", "tags": "1000101111101001001100001010101011101111000010000101110001101010001001101211121122121222121222211212211122211212112222212111111212112122221111221111111111111111111111", "positions_angstrom": [[10.321, 0.092, 10.014], [2.773, 7.508, 6.145], [5.548, 6.995, 6.949], [3.584, 1.217, 7.89], [2.587, 1.473, 10.26], [3.217, 6.475, 8.655], [10.354, 5.016, 10.664], [2.83, 2.884, 12.423], [4.374, 10.091, 10.007], [4.586, 9.792, 11.61], [8.237, 2.529, 9.271], [2.497, 7.604, 7.744], [2.435, 1.37, 11.877], [8.548, 8.969, 5.987], [0.393, 4.509, 6.723], [10.304, 8.998, 12.177], [6.854, 7.806, 7.461], [10.115, 5.268, 9.086], [3.933, 1.064, 9.437], [4.449, 8.197, 11.979], [9.142, 8.653, 8.557], [6.147, 5.694, 6.187], [2.276, 0.732, 5.757], [8.913, 0.657, 7.524], [1.347, 4.437, 10.951], [10.33, 0.14, 5.379], [0.9, 0.975, 12.26], [8.212, 4.478, 7.431], [10.219, 0.025, 11.643], [4.796, 1.503, 5.607], [9.186, 4.024, 11.198], [2.027, 4.667, 6.677], [3.079, 6.811, 10.192], [8.74, 0.378, 12.1], [5.148, 2.07, 9.822], [0.05, 9.358, 8.977], [5.307, 3.678, 9.61], [3.449, 0.192, 12.364], [6.102, 10.219, 12.054], [1.924, 7.672, 12.294], [6.69, 4.342, 6.888], [7.545, 0.778, 5.263], [4.416, 7.71, 5.992], [2.776, 3.269, 6.267], [7.308, 0.621, 11.426], [5.593, 3.934, 8.03], [2.401, 5.958, 5.709], [9.656, 5.201, 7.539], [9.346, 6.672, 6.928], [7.172, 2.214, 11.645], [8.824, 0.057, 5.992], [2.869, 4.259, 11.498], [0.569, 7.8, 11.434], [0.837, 8.264, 9.893], [1.202, 10.078, 6.085], [2.55, 5.073, 8.165], [4.798, 6.534, 8.309], [10.227, 6.429, 11.44], [3.926, 4.212, 10.258], [6.364, 1.635, 6.02], [6.605, 4.308, 10.358], [6.475, 1.238, 7.603], [7.847, 3.304, 10.664], [3.366, 1.736, 6.374], [7.773, 1.135, 8.586], [0.888, 9.844, 7.675], [3.302, 7.051, 11.766], [8.456, 7.984, 7.253], [6.737, 3.186, 5.775], [3.401, 5.539, 12.375], [7.395, 0.187, 9.843], [1.851, 8.677, 5.491], [5.001, 3.753, 20.638], [5.034, 2.23, 24.422], [9.357, 7.344, 19.375], [8.476, 5.639, 20.442], [3.971, 3.028, 15.261], [3.283, 1.081, 24.846], [1.322, 0.628, 18.404], [7.419, 5.99, 13.967], [3.281, 10.147, 23.319], [6.787, 10.145, 23.317], [0.793, 1.963, 20.528], [5.034, 3.482, 22.84], [5.284, 7.455, 16.197], [6.786, 8.773, 24.787], [10.284, 8.772, 24.798], [8.545, 8.734, 22.836], [2.492, 3.012, 18.639], [3.282, 6.334, 24.848], [8.389, 9.75, 18.816], [5.034, 0.758, 23.032], [10.282, 4.892, 23.323], [8.534, 6.01, 23.028], [6.785, 1.08, 24.845], [3.323, 10.147, 21.143], [8.248, 8.924, 20.704], [5.034, 7.48, 24.419], [4.693, 9.08, 17.24], [1.526, 8.734, 22.836], [8.536, 3.484, 22.839], [10.094, 10.002, 21.153], [7.798, 2.029, 17.106], [6.204, 2.286, 19.644], [1.533, 0.761, 23.03], [3.28, 4.893, 23.326], [5.032, 6.007, 23.033], [1.553, 3.768, 20.559], [6.807, 4.657, 21.232], [6.785, 3.522, 24.794], [3.863, 2.154, 20.731], [8.536, 0.761, 23.027], [4.075, 0.763, 18.324], [2.807, 9.304, 16.669], [1.533, 3.483, 22.843], [3.28, 8.773, 24.787], [6.784, 6.332, 24.846], [8.536, 2.228, 24.421], [6.784, 4.894, 23.322], [1.712, 8.058, 17.654], [5.035, 8.732, 22.836], [6.763, 5.104, 16.664], [5.785, 10.229, 16.106], [6.798, 3.464, 18.002], [7.93, 7.776, 16.954], [2.992, 4.677, 16.484], [10.23, 4.744, 21.171], [8.535, 7.48, 24.418], [5.229, 9.241, 19.172], [10.28, 3.52, 24.797], [6.661, 1.416, 15.474], [4.671, 5.74, 17.02], [1.53, 7.481, 24.42], [3.284, 4.804, 21.156], [10.281, 6.328, 24.848], [10.284, 10.142, 23.321], [10.284, 1.077, 24.848], [1.531, 6.009, 23.032], [5.005, 0.523, 20.196], [8.286, 4.345, 19.013], [6.836, 10.32, 21.156], [1.423, 10.466, 20.418], [3.284, 3.523, 24.798], [1.533, 2.227, 24.425], [5.044, 1.84, 14.232], [5.228, 2.832, 16.703], [1.652, 8.691, 19.506], [7.264, 7.262, 20.787], [4.947, 4.836, 14.81], [7.398, 3.329, 14.58], [1.236, 5.103, 19.028], [2.64, 1.56, 17.818], [6.734, 4.823, 14.895], [0.318, 3.711, 16.76], [8.126, 0.398, 14.767], [3.519, 7.076, 18.036], [4.025, 7.467, 20.638], [1.353, 4.848, 17.314], [8.71, 2.026, 20.622], [2.489, 1.842, 16.098], [0.906, 6.393, 16.725], [10.4, 8.951, 17.062], [7.179, 8.505, 14.593], [10.1, 1.137, 16.215], [9.039, 8.386, 17.963], [5.182, 4.77, 18.811]]}, "run_times": ["melt and quench of 2 cells with the learned potential PET-MAD, 64 runs (166 atoms): 2,913 to 5,235 s each on 4 vCPUs (AMD EPYC, Intel Xeon).", "r²SCAN relaxation, 128 runs (166 atoms): 122 to 1,188 s each on 16 vCPUs (AMD EPYC, Intel Xeon).", "HSE06 single point, 4 runs (166 atoms): 581 to 1,053 s each on 16 vCPUs (AMD EPYC)."]}